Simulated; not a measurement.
{"formula": "Yb2Ti2O7", "space_group": "Fd-3m", "property": "relaxed structure and ground state", "method": {"name": "revPBE", "program": "dft", "in_general": "The crystal is relaxed with density functional theory in a plane-wave PAW code, using revPBE, a GGA functional, with spin. DFT starts from a learned potential's guess (PET-MAD or PET-OMat) where that lies near the starting structure, and from the starting structure too where the guess goes far. A few collinear magnetic orders are tried wherever a moment survives, and the relaxation keeps the starting symmetry unless such an order lowers it. All this is at 0 K, for perfectly ordered crystals, without zero-point energy, spin–orbit coupling, a Hubbard U or long-range dispersion forces.", "caveats": ["The ground state's runs didn't search the filling of the open d or f shell, so a state of lower energy, perhaps with a gap, may have been missed."]}, "notes": ["Yb's 4f electrons are in the valence. Functionals often place such levels poorly, and we haven't tested revPBE on them."], "values": {"volume_Å3_per_atom": 12.01, "density_g_per_cm3": 6.96, "formation_energy_eV_per_atom": -2.853, "band_gap_eV": 0.0, "magnetic_order": "ferromagnetic", "net_spin_moment_μB_per_formula_unit": 2.0, "largest_atomic_spin_moment_μB": 0.76}, "structure": {"origin_choice": 2, "cell": {"a": 10.187}, "sites": [["Yb", "16c", 0, 0, 0], ["Ti", "16d", 0.5, 0.5, 0.5], ["O", "8a", 0.125, 0.125, 0.125], ["O", "48f", 0.4207, 0.125, 0.125]], "relaxed_in": "revPBE", "starting_structure": "a measured one from the Crystallography Open Database", "before_relaxation": {"space_group": "Fd-3m", "origin_choice": 2, "cell": {"a": 10.034}, "sites": [["Yb", "16c", 0, 0, 0], ["Ti", "16d", 0.5, 0.5, 0.5], ["O", "8a", 0.125, 0.125, 0.125], ["O", "48f", 0.419, 0.125, 0.125]]}}, "measured": ["Measured at 293 K: a = 10.034 Å (Uno et al., Journal of the Ceramic Society of Japan 126, 341, 2018; COD 1549366). The relaxed volume is 4.6% larger. In the measured cell, the relaxed fractional coordinates put every atom within 0.02 Å of its measured place."], "notes_on_the_results": {"notes": ["Relaxed Yb₂Ti₂O₇: space group Fd-3m, 22 atoms in the primitive cell, 12.01 Å³ per atom, 6.96 g/cm³", "Neighbours: Yb has 8 O (2 at 2.21 and 6 at 2.50 Å, the nearest two 180° apart). Ti has 6 O at 1.97 Å [TiO₆ octahedron, angles 84 to 96°]. O1 has 4 Yb at 2.21 Å. O2 has 2 Ti at 1.97 Å (132° apart) and 2 Yb at 2.50 Å. The shortest Yb–Yb distance is 3.60 Å, Yb–Ti 3.60 Å and Ti–Ti 3.60 Å.", "Formation energy: −2.853 eV per atom, from fcc Yb (space group Fm-3m), hcp Ti (space group P6_3/mmc) and O₂ molecules.", "Magnetism: ferromagnetic, with a net moment of 2.00 μB per formula unit (μ₀M = 0.176 T). The moments within atomic spheres, whose radii are about 0.4 of each atom's shortest bond and so grow with it, are Yb 0.76, O1 0.11, O2 0.06 μB.", "This is the lowest state found from 14 collinear starts. On the structure relaxed from parallel spins, rougher runs with fewer k-points give the states these energies in meV per Yb, by the share of Yb–Yb pairs that are opposed: parallel, 0; 1/3 at 3.60 Å and 2/3 at 6.24 Å, +4.0; 2/3 at 3.60 Å and 1/3 at 6.24 Å, +5.0; 2/3 at 3.60 Å and 2/3 at 6.24 Å, +5.3. With the full k-points, and relaxed only where that promised a gain, the best other state lies 4.1 meV per Yb higher. The list leaves out the state without moments, which lies at +160.", "Band gap (revPBE): none, so it is a metal. The density of states at the Fermi level, averaged over about 0.1 eV, is 0.75 per eV per atom. Its spin polarisation is 100%, in favour of the minority spin. It is a half-metal: the majority spin has a gap of 2.75 eV, with the Fermi level 0.23 eV above the gap's lower edge."]}, "run_times": {"this_calculation": ["revPBE single point, 16 runs: from 4 s (22 atoms, 4×4×4 k-mesh, light settings) to 4.0 min (44 atoms, 32 k-points, spin-polarised, light settings) on 4 vCPUs (AMD EPYC), summing to 17 min.", "revPBE single point, 3 runs (spin-polarised): from 34 s (22 atoms, 432 k-points) to 13 min (44 atoms, 216 k-points) on 16 vCPUs, summing to 15 min.", "revPBE relaxation (22 atoms, 6×6×6 k-mesh, spin-polarised, 5 steps): 39 s on 16 vCPUs (AMD EPYC).", "revPBE single point with band energies, 2 runs (22 atoms, 432 k-points, spin-polarised): 34 s (bands at 12 k-points) and 63 s (bands at 47 k-points) on 16 vCPUs (Intel Xeon).", "Together these used 5.7 vCPU-hours."]}}